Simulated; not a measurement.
{"series": "Fluorite oxides with 2 Gd on cation sites and 1 anion vacancy, in a cell of 32 formula units, as a (111) film at -3% strain", "what_changes": "the host", "about": "These values are gathered from the members' own records, and the series may have further members that aren't given here. A pair of members is compared in the methods that have both. The methods disagree on it if two put it in opposite orders, each by more than any stated margin, and it's otherwise too close to tell if one is within that margin. Signs are counted likewise. A percentage is null where the mean size is within the margin. Agreement between methods doesn't show that they're right.", "quantities": [{"quantity": "the tetragonal (P4₂/nmc) phase's energy over that of the polar phase in the film's named orientation, in meV per formula unit"}, {"quantity": "the best-oriented polar phase's energy over that of the polar phase in the film's named orientation, in meV per formula unit"}, {"quantity": "the polar phase's gap, in eV", "methods_and_checks": ["DFT, from structures that the learned potential PET-MAD proposed. Each semilocal functional has its own relaxations, and any other method is a single point on those of r²SCAN+rVV10. A film is a bulk cell, strained from its own composition's stress-free polar phase. The gap counts a defect's level. The nearest checks against measurements follow. The HSE06 gap, against a film of Hf0.5Zr0.5O2: 6% too high on 1 value (mark 10%). This met our marks."], "members": [{"member": "Hf0.5Zr0.5O2", "r²SCAN+rVV10": 3.75, "r²SCAN": 3.84, "PBEsol": 3.34, "LDA": 3.3, "HSE06": 4.85}, {"member": "HfO2", "r²SCAN+rVV10": 3.73, "r²SCAN": 3.83, "PBEsol": 3.32, "LDA": 3.26, "HSE06": 4.82}, {"member": "ZrO2", "note": "No value, as the polar phase relaxed to a structure nearer to the tetragonal phase."}], "agreement": {"margin": 0.03, "all methods": {"on_each_member's_sign": {"agree": 2, "disagree": 0}, "on_each_pair's_order": {"agree": 0, "disagree": 0, "too_close_to_tell": 1}}, "r²SCAN against r²SCAN+rVV10": {"on_each_member's_sign": {"agree": 2, "disagree": 0}, "on_each_pair's_order": {"agree": 0, "disagree": 0, "too_close_to_tell": 1}, "mean_difference": 0.095, "mean_absolute_difference_as_percent_of_the_mean_size": 2.5, "mean_absolute_difference_in_changes_between_members_as_percent_of_their_mean_size": null}, "PBEsol against r²SCAN+rVV10": {"on_each_member's_sign": {"agree": 2, "disagree": 0}, "on_each_pair's_order": {"agree": 0, "disagree": 0, "too_close_to_tell": 1}, "mean_difference": -0.41, "mean_absolute_difference_as_percent_of_the_mean_size": 11.0, "mean_absolute_difference_in_changes_between_members_as_percent_of_their_mean_size": null}, "LDA against r²SCAN+rVV10": {"on_each_member's_sign": {"agree": 2, "disagree": 0}, "on_each_pair's_order": {"agree": 0, "disagree": 0, "too_close_to_tell": 1}, "mean_difference": -0.46, "mean_absolute_difference_as_percent_of_the_mean_size": 12.3, "mean_absolute_difference_in_changes_between_members_as_percent_of_their_mean_size": null}, "HSE06 against r²SCAN+rVV10": {"on_each_member's_sign": {"agree": 2, "disagree": 0}, "on_each_pair's_order": {"agree": 0, "disagree": 0, "too_close_to_tell": 1}, "mean_difference": 1.09, "mean_absolute_difference_as_percent_of_the_mean_size": 29.3, "mean_absolute_difference_in_changes_between_members_as_percent_of_their_mean_size": null}}}, {"quantity": "the barrier to uniform reversal by the tetragonal structure, in meV per formula unit"}, {"quantity": "the barrier to uniform reversal across the cation planes, in meV per formula unit"}, {"quantity": "the polarisation that reverses by the tetragonal structure, in μC/cm²", "methods_and_checks": ["DFT, from structures that the learned potential PET-MAD proposed. Each semilocal functional has its own relaxations, and any other method is a single point on those of r²SCAN+rVV10. A film is a bulk cell, strained from its own composition's stress-free polar phase. The nearest checks against measurements follow, for r²SCAN+rVV10. The polarisation by the tetragonal route, against spontaneous ones inferred from Y-doped HfO2 films: 12% off on 3 values (mark 20%). This met our marks. That polarisation, against √3 times the remanent one of (111) HfO2 films with Ce, Y or Zr: 2.1 times as large on 5 values (mark 20%); the changes are 46% off; 2 of 2 go the right way. This missed our marks. A remanent value counts only the part of a film that is polar and switches."], "members": [{"member": "Hf0.5Zr0.5O2", "r²SCAN+rVV10": 52.3, "r²SCAN": 50.1, "PBEsol": 52.0, "LDA": 53.5}, {"member": "HfO2", "r²SCAN+rVV10": 52.6, "r²SCAN": 50.6, "PBEsol": 52.4, "LDA": 54.4}, {"member": "ZrO2", "note": "No value, as the polar phase relaxed to a structure nearer to the tetragonal phase."}], "agreement": {"margin": 0.3, "all methods": {"on_each_member's_sign": {"agree": 2, "disagree": 0}, "on_each_pair's_order": {"agree": 0, "disagree": 0, "too_close_to_tell": 1}}, "r²SCAN against r²SCAN+rVV10": {"on_each_member's_sign": {"agree": 2, "disagree": 0}, "on_each_pair's_order": {"agree": 0, "disagree": 0, "too_close_to_tell": 1}, "mean_difference": -2.1, "mean_absolute_difference_as_percent_of_the_mean_size": 4.0, "mean_absolute_difference_in_changes_between_members_as_percent_of_their_mean_size": 66.7}, "PBEsol against r²SCAN+rVV10": {"on_each_member's_sign": {"agree": 2, "disagree": 0}, "on_each_pair's_order": {"agree": 0, "disagree": 0, "too_close_to_tell": 1}, "mean_difference": -0.25, "mean_absolute_difference_as_percent_of_the_mean_size": 0.5, "mean_absolute_difference_in_changes_between_members_as_percent_of_their_mean_size": 33.3}, "LDA against r²SCAN+rVV10": {"on_each_member's_sign": {"agree": 2, "disagree": 0}, "on_each_pair's_order": {"agree": 0, "disagree": 0, "too_close_to_tell": 1}, "mean_difference": 1.5, "mean_absolute_difference_as_percent_of_the_mean_size": 2.9, "mean_absolute_difference_in_changes_between_members_as_percent_of_their_mean_size": 200.0}}}, {"quantity": "the polarisation that reverses across the cation planes, in μC/cm²", "methods_and_checks": ["DFT, from structures that the learned potential PET-MAD proposed. Each semilocal functional has its own relaxations, and any other method is a single point on those of r²SCAN+rVV10. A film is a bulk cell, strained from its own composition's stress-free polar phase. The nearest checks against measurements follow, for r²SCAN+rVV10. The polarisation by the tetragonal route, against spontaneous ones inferred from Y-doped HfO2 films: 12% off on 3 values (mark 20%). This met our marks. That polarisation, against √3 times the remanent one of (111) HfO2 films with Ce, Y or Zr: 2.1 times as large on 5 values (mark 20%); the changes are 46% off; 2 of 2 go the right way. This missed our marks. A remanent value counts only the part of a film that is polar and switches."], "members": [{"member": "Hf0.5Zr0.5O2", "r²SCAN+rVV10": 61.9, "r²SCAN": 63.8, "PBEsol": 62.6, "LDA": 62.5}, {"member": "HfO2", "r²SCAN+rVV10": 65.1, "r²SCAN": 67.1, "PBEsol": 65.9, "LDA": 65.6}, {"member": "ZrO2", "note": "No value, as the polar phase relaxed to a structure nearer to the tetragonal phase."}], "agreement": {"margin": 0.3, "all methods": {"on_each_member's_sign": {"agree": 2, "disagree": 0}, "on_each_pair's_order": {"agree": 1, "disagree": 0}}, "r²SCAN against r²SCAN+rVV10": {"on_each_member's_sign": {"agree": 2, "disagree": 0}, "on_each_pair's_order": {"agree": 1, "disagree": 0}, "mean_difference": 1.95, "mean_absolute_difference_as_percent_of_the_mean_size": 3.1, "mean_absolute_difference_in_changes_between_members_as_percent_of_their_mean_size": 3.1}, "PBEsol against r²SCAN+rVV10": {"on_each_member's_sign": {"agree": 2, "disagree": 0}, "on_each_pair's_order": {"agree": 1, "disagree": 0}, "mean_difference": 0.75, "mean_absolute_difference_as_percent_of_the_mean_size": 1.2, "mean_absolute_difference_in_changes_between_members_as_percent_of_their_mean_size": 3.1}, "LDA against r²SCAN+rVV10": {"on_each_member's_sign": {"agree": 2, "disagree": 0}, "on_each_pair's_order": {"agree": 1, "disagree": 0}, "mean_difference": 0.55, "mean_absolute_difference_as_percent_of_the_mean_size": 0.9, "mean_absolute_difference_in_changes_between_members_as_percent_of_their_mean_size": 3.1}}}]}